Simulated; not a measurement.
{"material": "P6₃/mmc Ti(10-10) on P6₃/mmc Ti₂InN(10-10)", "family": "joints between two conductors", "design": {"substrate": "Ti2InN", "film": "Ti", "fit": 1}, "method": "One abrupt interface between two stoichiometric slabs in vacuum, at 0 K, with the film strained to the substrate. Indices are on the axes of each space group's standard setting. Each crystal was relaxed beforehand in r²SCAN+rVV10 in VASP. The learned potential PET-MAD ranked its faces and endings, and with D3 chose the arrangement, and but for magnetic metals and some other magnets set the film's thinning and inner displacements and each slab's far face, which DFT holds as they are. r²SCAN+rVV10 in our DFT code (PAW, 480 eV, dipole correction) relaxed up to 6 Å on each side of the interface, and the same atoms of each slab alone, for up to three pairs of endings. The values are those of the pair with the highest work of separation less the cost of its two cuts, which is the potential's less what the bare slabs gain in DFT.", "check_against_measurements": {"summary": "The works were compared with published values for 30 pairs. The 6 pairs of solid elements, whose values rest on estimated surface energies, were 0.27 J/m² off (root mean square), but the 24 of a metal on a carbide, nitride or boride, mostly measured as liquid drops and then raised by 28% (the median by which the solid metals' calculated surface energies exceed their liquids' measured surface tensions), were 1.3 J/m² too high on average, and their differences hardly beat predicting none (1.15 against 1.26 J/m²). The work functions of 41 faces, nearly all of elements, were 0.31 eV off, and 0.11 eV too low on average. Works between other compounds, and the distance, are unchecked. About a fifth of the library was added after this comparison: most of its magnets, ordered alloys and semimetals, every crystal of over 24 atoms, and those with Pr, Nd or a noble gas.", "properties": {"work of separation": {"bar": "missed, with an error in a change of 1.18 J/m², against a bar of 0.45 and 1.44 for predicting no change", "least_change_taken_as_resolved": "1.45 J/m²"}, "contact potential": {"bar": "missed, with an error in a change of 0.41 eV, against a bar of 0.30 and 0.82 for predicting no change", "least_change_taken_as_resolved": "0.45 eV"}}}, "warnings": ["Nothing tests how far the two crystals would react in time, or whether this interface could be grown. Other faces, endings or oxygen contents can give very different values."], "caution": "Some of these results are doubtful; see the notes after them.", "substrate": {"formula": "Ti2InN", "space_group": "P6_3/mmc", "lattice_lengths_A": [3.065, 3.065, 13.999], "face": "(10-10)", "cells_in_the_ending": 1, "outer_planes_before_relaxing": "In, Ti₂ at 0.9 Å, N₂ at 1.8 Å, Ti₂In at 2.7 Å", "on_the_relaxed_bare_face": "each element's outermost atom lies at a depth of 0.0 Å for In, 1.2 Å for Ti and 1.8 Å for N", "bare_work_function_eV": 3.96}, "film": {"formula": "Ti", "space_group": "P6_3/mmc", "lattice_lengths_A": [2.93, 2.93, 4.638], "face": "(10-10)", "cells_in_the_ending": 1, "outer_planes_before_relaxing": "Ti, Ti at 0.8 Å, Ti at 2.5 Å", "note": "The lattice lengths are the unstrained crystal's, and the bare levels the strained film's.", "bare_work_function_eV": 4.06}, "fit": "3 cells of Ti(10-10) on 1 of Ti₂InN(10-10), with [1-210] along [1-210], in 42.9 Å² and 70 atoms; the film is strained by +4.6% and +0.6% in the plane and −2.4% along its normal", "values": {"work_of_separation_J_per_m2": 3.06, "shortest_distance_across_A": 2.2, "contact_potential_eV": 0.1}, "standard_errors": {}, "definitions": {"work_of_separation_J_per_m2": "The energy to part the interface into two relaxed slabs, with the film still strained.", "shortest_distance_across_A": "The shortest distance between an atom of the substrate and one of the film.", "contact_potential_eV": "The film's work function less the substrate's, on the bare faces that join."}, "search": ["the learned potential PET-MAD, with D3's dispersion, relaxed 32 placings, and has a work of separation of 3.40 J/m² for this one", "Ti₂InN ends, before relaxing and in one cell of its face, in In, Ti₂ at 0.9 Å, N₂ at 1.8 Å, Ti₂In at 2.7 Å", "Ti ends, before relaxing and in one cell of its face, in Ti, Ti at 0.8 Å, Ti at 2.5 Å"], "other_endings": [], "bonding": "shortest distance across 2.20 Å (Ti–N, the film's atom first); contacts within 1.17 times their covalent radii and 0.7 Å of both atoms' shortest: Ti–N 4.7 per nm² at 2.20–2.28 Å, Ti–Ti 14.0 per nm² at 2.64–3.40 Å, Ti–In 11.7 per nm² at 2.93–3.29 Å", "structure": {"cell_A": [[3.065, 0.0, 0.0], [0.0, 13.999, 0.0], [0.0, 0.0, 40.32]], "symbols": "In Ti Ti N N Ti Ti In Ti Ti In N N Ti Ti In Ti Ti In N N Ti Ti In Ti Ti In N N Ti Ti In Ti Ti In N N Ti Ti In Ti Ti Ti Ti Ti Ti Ti Ti Ti Ti Ti Ti Ti Ti Ti Ti Ti Ti Ti Ti Ti Ti Ti Ti Ti Ti Ti Ti Ti Ti", "substrate_atoms": 40, "positions_from_the_learned_potential_A": [[0.01, 10.5, 7.37], [1.53, 8.13, 8.59], [1.54, 12.87, 8.59], [0.0, 13.99, 9.26], [3.06, 7.0, 9.27], [1.53, 5.96, 10.21], [1.53, 1.03, 10.2], [1.53, 10.5, 10.14], [3.06, 8.12, 11.12], [0.0, 12.87, 11.11], [0.0, 3.5, 10.74], [1.53, 0.02, 11.98], [1.53, 6.98, 11.98], [0.0, 5.87, 12.84], [3.06, 1.13, 12.84], [0.0, 10.5, 12.8], [1.53, 8.12, 13.7], [1.53, 12.88, 13.7], [1.53, 3.5, 13.7], [0.0, 0.0, 14.59], [0.0, 7.0, 14.59], [1.53, 5.88, 15.47], [1.53, 1.12, 15.47], [1.53, 10.5, 15.47], [3.05, 8.14, 16.27], [0.02, 12.9, 16.37], [0.0, 3.52, 16.44], [1.56, 0.01, 17.26], [1.5, 7.01, 17.15], [3.02, 5.96, 18.12], [0.04, 1.15, 18.14], [0.01, 10.59, 18.32], [1.48, 8.22, 18.75], [1.6, 12.93, 19.05], [1.45, 3.66, 19.27], [0.09, 0.0, 19.93], [3.0, 7.28, 19.75], [1.45, 6.41, 20.78], [1.65, 1.13, 20.67], [0.77, 3.5, 22.23], [2.45, 10.45, 32.95], [0.92, 12.78, 32.25], [0.93, 10.45, 30.62], [2.46, 12.78, 29.92], [2.47, 10.45, 28.17], [0.94, 12.78, 27.43], [0.92, 10.5, 25.72], [2.54, 12.74, 24.81], [1.68, 10.76, 23.08], [0.16, 12.91, 21.8], [2.45, 5.78, 32.95], [0.92, 8.11, 32.25], [0.93, 5.79, 30.62], [2.46, 8.12, 29.92], [2.47, 5.78, 28.17], [0.94, 8.11, 27.43], [0.97, 5.78, 25.75], [2.5, 8.16, 25.16], [1.08, 8.1, 22.97], [2.93, 9.17, 20.96], [2.45, 1.12, 32.95], [0.92, 3.45, 32.25], [0.93, 1.12, 30.62], [2.46, 3.45, 29.92], [2.47, 1.11, 28.17], [0.94, 3.45, 27.43], [0.87, 1.08, 25.75], [2.47, 3.4, 24.94], [1.78, 0.88, 23.29], [2.55, 5.82, 23.37]], "relaxed_positions_A": [[0.01, 10.5, 7.37], [1.53, 8.13, 8.59], [1.54, 12.87, 8.59], [0.0, 13.99, 9.26], [3.06, 7.0, 9.27], [1.53, 5.96, 10.21], [1.53, 1.03, 10.2], [1.53, 10.5, 10.14], [3.06, 8.12, 11.12], [0.0, 12.87, 11.11], [0.0, 3.5, 10.74], [1.53, 0.02, 11.98], [1.53, 6.98, 11.98], [0.0, 5.87, 12.84], [3.06, 1.13, 12.84], [0.0, 10.5, 12.8], [1.53, 8.12, 13.7], [1.53, 12.88, 13.7], [1.53, 3.5, 13.7], [0.0, 0.0, 14.59], [0.0, 7.0, 14.59], [1.53, 5.88, 15.47], [1.53, 1.12, 15.47], [1.53, 10.5, 15.47], [3.05, 8.15, 16.26], [0.02, 12.9, 16.36], [0.01, 3.51, 16.44], [1.56, 0.0, 17.27], [1.5, 7.02, 17.15], [3.02, 5.97, 18.1], [0.04, 1.12, 18.14], [0.01, 10.59, 18.26], [1.47, 8.23, 18.77], [1.6, 12.92, 19.06], [1.43, 3.66, 19.27], [0.1, -0.01, 19.94], [3.0, 7.29, 19.75], [1.46, 6.44, 20.8], [1.66, 1.13, 20.69], [0.7, 3.47, 22.26], [2.48, 10.45, 33.06], [0.95, 12.78, 32.36], [0.96, 10.46, 30.73], [2.49, 12.79, 30.03], [2.5, 10.45, 28.28], [0.97, 12.78, 27.54], [0.93, 10.53, 25.79], [2.55, 12.77, 24.87], [1.7, 10.75, 23.13], [0.17, 12.89, 21.84], [2.48, 5.79, 33.06], [0.95, 8.12, 32.36], [0.96, 5.79, 30.73], [2.49, 8.12, 30.03], [2.5, 5.78, 28.28], [0.97, 8.12, 27.54], [0.95, 5.79, 25.81], [2.51, 8.14, 25.21], [1.03, 8.1, 22.97], [2.92, 9.23, 20.95], [2.48, 1.12, 33.06], [0.95, 3.45, 32.36], [0.96, 1.12, 30.73], [2.49, 3.46, 30.03], [2.5, 1.12, 28.28], [0.97, 3.45, 27.54], [0.95, 1.08, 25.83], [2.51, 3.39, 25.01], [1.69, 0.83, 23.32], [2.5, 5.83, 23.47]], "largest_force_eV_per_A": 0.064}, "notes_on_the_results": {"warnings": ["The joined cell has rearranged, moving an atom of Ti in Ti by 3.0 Å, and another search could end elsewhere."]}, "run_times": ["structure search with the learned potential PET-MAD and D3 (70 atoms): 173 s on 16 vCPUs (AMD EPYC).", "r²SCAN+rVV10 relaxation of a slab in our DFT code, 3 runs (30 to 70 atoms): 52 to 229 s each on 16 vCPUs (AMD EPYC).", "r²SCAN+rVV10 single point of a slab in our DFT code, 3 runs (30 to 70 atoms): 20 to 83 s each on 16 vCPUs (AMD EPYC, Intel Xeon)."]}